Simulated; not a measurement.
{"what": "the W 4f and O 1s XPS lines at a defect", "defect": "W in place of In", "passivant": "H", "place": "0.9 Å into the bixbyite In₂O₃ from interface 1, bixbyite In₂O₃(001) under amorphous Al₂O₃", "stack": "amorphous Al₂O₃ on bixbyite In₂O₃(001)", "model": "The clean cell has 230 atoms and is 10.2 × 10.2 Å in the plane. It repeats 15 Å of bixbyite In₂O₃ and 12 Å of amorphous Al₂O₃, with no vacuum. The periodic stack has 15 Å of bixbyite In₂O₃(001), at its own lattice, and 12 Å of amorphous Al₂O₃, with two abrupt interfaces and no hydrogen. The glass was melted and quenched between the crystal's faces, with springs to keep the crystal whole, on the learned potential NEP89, and then annealed on the learned potential PET-MAD, while a restraint kept the layers from polarising along the normal. This one was chosen from 8 that r²SCAN relaxed, by their energies, gaps, built-in fields and odd coordinations. r²SCAN aged it by keeping whichever of 140 local disturbances lowered it, and relaxed its atoms and its period. It is one model of many possible local structures. The disorder of so small a cell leaves a built-in field of about 0.5 V/nm in the film, in HSE06, which shifts its levels with depth.", "method": "XPS binding energies by ΔSCF in VASP 6.6.1, with plane waves to 420 eV and PAW potentials, in the screened hybrid HSE06, the meta-GGA r²SCAN and the GGA PBEsol, each self-consistent. A binding energy is the total energy with one core electron taken from one atom, less the ground state's, with the atoms held. The valence electrons relax about the hole. The hole is spherical and has no spin, and the other core electrons are frozen, so there are no multiplets, spin–orbit splittings, satellites or widths. The structures were relaxed beforehand in our DFT code's HSE06. The runs have the one k-point (¼, ¼, ¼). The electron leaves the cell, and the hole's periodic images are removed by this study's own solution of Komsa and Pasquarello's model, with the layers' calculated optical permittivities. That leaves a lone hole at its nearest interface, with the thick layer on each side going on for ever, and with any layer of under 8.5 Å between them as it is. No layer has free carriers. The defect has the lowest form that a search found near its site, from starts that were built by rule or proposed by learned potentials. It's named as it was built, and its bonds show what it became. Only a few of the added and near atoms have a hole. Most near ones were picked for a bond to an added atom or for the largest change of their potential in our DFT code, so they aren't typical. Each charge has the spin that a search for lower electronic states found in our DFT code, and keeps it with the hole. Of the charges that stayed at the defect, those given are up to three that HSE06 has lowest as the Fermi level crosses the upper half of the gap of bixbyite In₂O₃, with the one at its top, and the neutral one of a bare O vacancy. None under −4 was tried, and those over +4 only for some impurities and added protons. The defect's own images are removed by that model too, with static permittivities, and its cell is lined up with the clean stack at the far atoms. The PAW files are Al_GW, H, In_d, O and W_sv_GW. VASP's warning from BRMIX comes once, as a charged cell's run starts from neutral atoms' densities, and is harmless there. Where mixing didn't settle, a run went on by direct minimisation, and any error from FEXCP is that first try's.", "known_errors": "Against measurements, this study's HSE06 values (r²SCAN's at metals) were off on average by 0.32 eV (28.4%) in 55 shifts of atoms at interfaces or defects (with the right sign in 50 of the 51 of 0.3 eV or more), 0.33 eV (12.1%) in 16 shifts between layers (with the right sign in 16 of the 16 of 0.3 eV or more) and 0.42 eV (42% of a typical shift of 1 eV) in 38 lines counted from another element's or from a metal's Fermi level. Our marks are 25% with nine right signs in ten for each of the first two groups, and 0.5 eV for the third. By those, the first misses. Without GeO₂'s values, whose miss led us to change Ge's PAW file, the first group was 0.29 eV (26.6%) off, and the first misses. 49 more measured values have no calculated one. A measured peak's assignment to a bonding is itself often inferred, and some were measured on another shell, as Ga's and Ge's 3d. Of the shifts in the first two groups, W's 3 were 0.08 eV (22%) off, too small; O's 12 were 0.50 eV (32.1%) off. As a test of the frozen core, HSE06's shifts between gas molecules were set against all-electron ΔSCF in PySCF: W 4f was, in one shift, 0.20 eV (5%) too large; O 1s was, on average over 15 shifts, 0.02 eV (1%) off. In r²SCAN, a cell of twice the area moved six shifts in three clean stacks by up to 0.04 eV (4% of a shift of 1 eV), and a 4 × 4 mesh of k-points by up to 0.01. A shift between two layers includes this model's interface dipole. Its error can only be judged from the band offsets, which have the functional's own error too. Over this study's defects the size checks average 0.02, 0.03 and 0.07 eV at charges 0, ±1 and ±2 (about 9, 3 and 6% of the initial-state changes), though far-reaching forms have none. At ±3 and ±4, where few have one, the correction for the defect's images averages 0.4 eV (25%). No higher charge has one, so those are the least sure. ", "notes": ["With the defect in charge +4, 16 bonds beyond the defect's own atoms have formed or broken, so the changes include a rearrangement of the stack.", "With the defect in charge +3, 14 bonds beyond the defect's own atoms have formed or broken, so the changes include a rearrangement of the stack.", "An unpaired electron splits the lines of the atoms that it lies on, and the values are of the mean.", "No value is given where a run didn't converge or gave no result. That is so in HSE06 for W231 in charge +4.", "No value is given where the hole pulls an empty level under the filled ones, and draws electrons into it, which sudden photoemission need not do. That is so in r²SCAN and PBEsol for W231 in charge +4 and W231 in charge +3.", "A hole and its periodic images can pull an empty level under the filled ones, and the lowest state then has electrons in that level, which sudden photoemission need not put there. Where that happened or was likely, or the run didn't settle, the value is instead that of the state which direct minimisation reaches from the ground state's orbitals, with no empty bands, of which VASP warns. That is so in r²SCAN for O205 in charge +4.", "No value is given where the far atoms' levels don't move as a lone hole would move them, so that its images can't be removed. That is so in PBEsol for O205 in charge +4."], "conventions": "A shift is positive where the binding energy is higher, and counts from a layer's mean line in the clean stack: O 1s from that of the bixbyite In₂O₃. A mean line is that of the layer's regular inner atoms, with their mean initial state and the mean screening of up to three of them. A shift's initial-state part is that of the core's Kohn–Sham level in the ground state, and its final-state part is the rest, which comes from how the hole is screened. Each binding energy is calculated as a difference from the same line in a gas, and put on an absolute scale by the measured W 4f₇/₂ at 37.92 eV in W(CO)₆ (as given in Chen, Lawrence Berkeley Laboratory preprint LBL-11443, 1980) and O 1s at 539.9 eV in H₂O (as given in Huang, J. Chem. Theory Comput., 20, 7990, 2024). A shift uses no measured value. The valence edge of bixbyite In₂O₃ is its bulk's, at the layer's middle in the clean stack, in each functional's own bands, and a crystal's includes spin–orbit coupling. Its distance from this cell's last filled level is our DFT code's, with r²SCAN's for PBEsol. A measurement from the Fermi level is higher by that level's height over the edge. An IAO charge is an atom's charge in our DFT code's intrinsic atomic orbitals, in HSE06, without the hole. Atoms keep their numbers in the clean stack. A depth counts from the plane that divides two layers, which an interface's own atoms can lie on either side of. Interface 1 is bixbyite In₂O₃(001) under amorphous Al₂O₃. Interface 2 is bixbyite In₂O₃(001) over amorphous Al₂O₃. Added atoms follow the last. A change is an atom's binding energy with the defect, less its own in the clean stack. Places in Å count from the defect's centre, with z across the layers. In the model of the images the defect is three Gaussian charges of either sign, at that centre and 4 Å above and below it, which add up to its own and are fitted to the far atoms' levels.", "mean_lines_of_the_clean_stack": [{"line": "O 1s", "layer": "bixbyite In₂O₃", "inner_atoms": 36, "of_which_a_hole_counts_in_the_mean": 3, "shift_eV": "the zero", "O 1s binding energy from the valence edge of bixbyite In₂O₃, eV": {"HSE06": 527.18, "r²SCAN": 527.84, "PBEsol": 528.2}, "standard_deviation_of_their_initial_state_shifts_in_PBEsol_eV": 0.05, "slope_of_the_layer's_initial_state_shifts_along_z_in_PBEsol_eV_per_nm": -0.09, "part of the line that is screening by the other layers, in the continuum model, eV": 0.02}, {"line": "O 1s", "layer": "amorphous Al₂O₃", "inner_atoms": 31, "of_which_a_hole_counts_in_the_mean": 3, "shift_eV": {"HSE06": 1.03, "r²SCAN": 1.11, "PBEsol": 1.05}, "O 1s binding energy from the valence edge of bixbyite In₂O₃, eV": {"HSE06": 528.22, "r²SCAN": 528.95, "PBEsol": 529.25}, "standard_deviation_of_their_initial_state_shifts_in_PBEsol_eV": 0.43, "slope_of_the_layer's_initial_state_shifts_along_z_in_PBEsol_eV_per_nm": -0.27, "part of the line that is screening by the other layers, in the continuum model, eV": -0.06}], "the_same_atoms_in_the_clean_stack": [{"atom": "O171", "place": "2.2 Å into the amorphous Al₂O₃ from interface 1", "bonds_angstrom": {"Al160": 1.795, "Al156": 1.827, "Al164": 2.053}, "bond_angles_degrees": [89, 112, 156], "iao_charge": -0.9, "O 1s shift, eV": {"HSE06": 0.53, "r²SCAN": 0.61, "PBEsol": 0.56}, "parts_of_PBEsol's_shift_eV": {"initial_state": -0.59, "final_state": 1.15}}, {"atom": "O205", "place": "0.2 Å into the bixbyite In₂O₃ from interface 1", "bonds_angstrom": {"Al140": 1.787, "In46": 2.093, "In47": 2.096}, "bond_angles_degrees": [116, 119, 121], "iao_charge": -0.85, "O 1s shift, eV": {"HSE06": 0.01, "r²SCAN": 0.05, "PBEsol": 0.03}, "parts_of_PBEsol's_shift_eV": {"initial_state": -0.54, "final_state": 0.57}}], "with_the_defect": [{"charge": "+4", "net_spin_moment_mu_B": 0, "Fermi levels at which our DFT code's HSE06 has it lowest of the charges that stayed at the defect, in eV over the valence edge of bixbyite In₂O₃ where that layer comes nearest, in a gap of 2.6 eV": [0.0, 2.22], "place": "at interface 1", "new_bonds_angstrom": {"O98–W231": 1.82, "O99–W231": 1.79, "O115–Al140": 1.83, "O118–W231": 2.02, "Al130–O219": 2.0, "Al153–O215": 1.9, "Al159–O170": 1.84, "O171–H232": 0.97, "O205–W231": 1.76, "O216–W231": 1.99, "O219–W231": 2.67}, "broken_bonds_angstrom": {"In38–O98": 2.71, "In48–O206": 2.65, "O110–Al141": 2.57, "O115–Al161": 2.33, "Al125–O215": 2.86, "Al133–O165": 3.0, "Al133–O217": 3.3, "Al140–O205": 3.79, "Al141–O170": 2.61, "Al148–O210": 2.66, "Al150–O196": 3.06, "Al164–O171": 2.81}, "atoms_with_a_hole": [{"atom": "W231", "which": "added", "place": "1.1 Å into the bixbyite In₂O₃ from interface 1", "bonds_angstrom": {"O205": 1.764, "O99": 1.787, "O98": 1.819, "O216": 1.994, "O118": 2.023, "O219": 2.669}, "iao_charge": 2.06}, {"atom": "O171", "which": "bonded to the added H", "place": "1.7 Å into the amorphous Al₂O₃ from interface 1", "bonds_angstrom": {"H232": 0.971, "Al160": 1.833, "Al156": 1.9}, "bond_angles_degrees": [104, 109, 125], "iao_charge": -0.77, "O 1s shift, eV": {"HSE06": 4.05, "r²SCAN": 4.06, "PBEsol": 3.78}, "parts_of_PBEsol's_shift_eV": {"initial_state": 2.13, "final_state": 1.65}, "change_eV": {"HSE06": 3.52, "r²SCAN": 3.46, "PBEsol": 3.23}, "parts_of_PBEsol's_change_eV": {"initial_state": 2.72, "final_state": 0.51}}, {"atom": "O205", "which": "bonded to the added W", "place": "0.6 Å into the bixbyite In₂O₃ from interface 1", "bonds_angstrom": {"W231": 1.764, "In46": 2.252}, "bond_angles_degrees": [146], "iao_charge": -0.64, "O 1s shift, eV": {"HSE06": 2.76, "r²SCAN": 2.69}, "change_eV": {"HSE06": 2.74, "r²SCAN": 2.64}}], "near_atoms_angstrom": {"O205": [0.47, 0.39, -0.62], "W231": [-0.9, -0.62, -1.08], "H232": [0.9, 0.62, 1.08], "O171": [1.56, 0.3, 1.72], "O216": [-2.38, 0.18, -0.01], "O219": [0.49, -2.37, 0.37], "Al160": [1.47, -1.53, 1.57], "O116": [-1.14, 2.22], "O118": [-1.88, -2.13, -0.16], "O98": [-0.13, -1.82, -2.21], "O99": [-1.62, 0.31, -2.43], "In46": [2.06, 1.82, -1.35], "Al127": [-2.59, -1.12, 1.22], "Al140": [-1.22, 3.0], "Al156": [3.14, 1.33, 1.56], "O206": [2.52, 2.78, 0.48], "O117": [3.77, 0.39, 0.11], "O203": [0.45, 3.17, 2.09], "Al164": [1.16, 2.39, 3.55]}, "PBEsol's initial-state changes of the near atoms' lines, with no hole, eV": {"O205 1s": 2.89, "O171 1s": 2.72, "O216 1s": 2.02, "O219 1s": 1.88, "Al160 2p": 1.45, "O116 1s": 0.44, "O118 1s": 1.79, "O98 1s": 2.01, "O99 1s": 2.6, "In46 3d": 1.38, "Al127 2p": 1.55, "Al140 2p": 1.3, "Al156 2p": 1.31, "O206 1s": 1.32, "O117 1s": 1.0, "O203 1s": 1.55, "Al164 2p": 0.88}}, {"charge": "+3", "net_spin_moment_mu_B": 1, "hirshfeld_spins_in_dft's_HSE06": {"W231": 0.75}, "Fermi levels at which our DFT code's HSE06 has it lowest of the charges that stayed at the defect, in eV over the valence edge of bixbyite In₂O₃ where that layer comes nearest, in a gap of 2.6 eV": [2.23, 2.6], "place": "at interface 1", "new_bonds_angstrom": {"O98–W231": 1.95, "O99–W231": 1.89, "O115–Al140": 1.84, "O118–W231": 2.06, "Al130–O219": 2.05, "Al153–O215": 1.91, "Al159–O170": 1.86, "O171–H232": 0.98, "O205–W231": 1.77, "O216–W231": 2.04, "O219–W231": 2.52}, "broken_bonds_angstrom": {"In48–O206": 2.63, "O115–Al161": 2.3, "Al125–O215": 2.84, "Al133–O165": 3.0, "Al133–O217": 3.29, "Al140–O205": 3.81, "Al141–O170": 2.57, "Al148–O210": 2.65, "Al150–O196": 3.04, "Al164–O171": 2.75}, "atoms_with_a_hole": [{"atom": "W231", "which": "added", "place": "1.0 Å into the bixbyite In₂O₃ from interface 1", "bonds_angstrom": {"O205": 1.771, "O99": 1.892, "O98": 1.952, "O216": 2.037, "O118": 2.057, "O219": 2.522}, "iao_charge": 1.87, "W 4f₇/₂ binding energy from the valence edge of bixbyite In₂O₃, eV": {"HSE06": 32.8}}, {"atom": "O171", "which": "bonded to the added H", "place": "1.7 Å into the amorphous Al₂O₃ from interface 1", "bonds_angstrom": {"H232": 0.978, "Al160": 1.838, "Al156": 1.903}, "bond_angles_degrees": [101, 106, 124], "iao_charge": -0.77, "O 1s shift, eV": {"HSE06": 3.69, "r²SCAN": 3.72, "PBEsol": 3.47}, "parts_of_PBEsol's_shift_eV": {"initial_state": 1.93, "final_state": 1.54}, "change_eV": {"HSE06": 3.16, "r²SCAN": 3.11, "PBEsol": 2.91}, "parts_of_PBEsol's_change_eV": {"initial_state": 2.52, "final_state": 0.39}}, {"atom": "O205", "which": "bonded to the added W", "place": "0.6 Å into the bixbyite In₂O₃ from interface 1", "bonds_angstrom": {"W231": 1.771, "In46": 2.187}, "bond_angles_degrees": [147], "iao_charge": -0.65, "O 1s shift, eV": {"HSE06": 2.16, "r²SCAN": 2.14, "PBEsol": 2.06}, "parts_of_PBEsol's_shift_eV": {"initial_state": 2.09, "final_state": -0.03}, "change_eV": {"HSE06": 2.15, "r²SCAN": 2.09, "PBEsol": 2.04}, "parts_of_PBEsol's_change_eV": {"initial_state": 2.63, "final_state": -0.59}}], "near_atoms_angstrom": {"O205": [0.5, 0.41, -0.62], "H232": [0.89, 0.62, 1.02], "W231": [-0.89, -0.62, -1.02], "O171": [1.49, 0.33, 1.74], "O219": [0.4, -2.29, 0.36], "O216": [-2.45, 0.2, 0.0], "Al160": [1.41, -1.5, 1.56], "O116": [-1.23, -0.9, 2.24], "O118": [-1.96, -2.16, -0.19], "O98": [-0.02, -1.81, -2.3], "O99": [-1.73, 0.35, -2.41], "In46": [2.01, 1.81, -1.36], "Al127": [-2.65, -1.12, 1.18], "Al140": [-1.27, 3.0, 1.53], "Al156": [3.08, 1.35, 1.54], "O117": [3.7, 0.39, 0.11], "O206": [2.47, 2.81, 0.47], "O203": [0.39, 3.2, 2.07], "Al164": [1.09, 2.39, 3.52]}, "PBEsol's initial-state changes of the near atoms' lines, with no hole, eV": {"O205 1s": 2.63, "O171 1s": 2.52, "O219 1s": 1.76, "O216 1s": 1.66, "Al160 2p": 1.28, "O116 1s": 0.22, "O118 1s": 1.55, "O98 1s": 1.5, "O99 1s": 1.89, "In46 3d": 1.02, "Al127 2p": 1.26, "Al140 2p": 1.09, "Al156 2p": 1.14, "O117 1s": 0.77, "O206 1s": 1.06, "O203 1s": 1.35, "Al164 2p": 0.77}}], "agreement_of_the_functionals_on_the_changes": {"margin": 0.1, "all methods": {"on_each_atom's_sign": {"agree": 4, "disagree": 0}, "on_each_pair's_order": {"agree": 6, "disagree": 0}}, "r²SCAN against HSE06": {"on_each_atom's_sign": {"agree": 4, "disagree": 0}, "on_each_pair's_order": {"agree": 6, "disagree": 0}, "mean_difference": -0.0675, "mean_absolute_difference_as_percent_of_the_mean_size": 2.3, "mean_absolute_difference_in_changes_between_atoms_as_percent_of_their_mean_size": 3.3}, "PBEsol against HSE06": {"on_each_atom's_sign": {"agree": 3, "disagree": 0}, "on_each_pair's_order": {"agree": 3, "disagree": 0}, "mean_difference": -0.217, "mean_absolute_difference_as_percent_of_the_mean_size": 7.4, "mean_absolute_difference_in_changes_between_atoms_as_percent_of_their_mean_size": 13.1}}, "median minutes for one hole on 32 CPUs, with each functional starting from the last one's orbitals": {"PBEsol": 3.7, "r²SCAN": 5.0, "HSE06": 27.4}, "run_times": ["single points of the ground state in VASP, in PBEsol, then r²SCAN, then HSE06, 3 runs (230 to 231 atoms): 1,965 to 4,776 s each on 32 vCPUs (AMD EPYC, Intel Xeon).", "single points with a core hole in VASP, in PBEsol, then r²SCAN, then HSE06, 14 runs (230 to 231 atoms): 1,158 to 9,626 s each on 32 vCPUs (AMD EPYC, Intel Xeon).", "single points with a core hole in VASP, in PBEsol, then r²SCAN, 2 runs (231 atoms): 1,262 to 2,552 s each on 32 vCPUs (AMD EPYC).", "single points with a core hole and no empty bands in VASP, from PBEsol's ground state, in PBEsol, then r²SCAN (231 atoms): 638 s on 32 vCPUs (AMD EPYC)."]}